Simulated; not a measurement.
{"formula": "NbCo4Ga", "space_group": "F-43m", "property": "electric field gradients and quadrupole couplings", "method": {"name": "r²SCAN", "program": "dft", "known_error": "In our tests on 74 crystals, none a known magnet or with a U, 83 quadrupole couplings lay typically 10% from the measured ones, but small ones can be far off, and in four salts with nearly degenerate d orbitals Fe's Mössbauer splittings were mostly 1.6 to 3 times too large."}, "notes": ["The gradients are for atoms at rest. Vzz is the tensor's principal value of largest size. A coupling is the size of eQVzz/h, for the isotope's tabulated quadrupole moment Q (Stone, IAEA, INDC(NDS)-0833, 2021).", "The gradients are those of the magnetic state, whose order, uneven filling of the orbitals or slight distortion can give a site a gradient or an asymmetry that the structure's symmetry forbids. Where it makes a site's atoms differ, the largest is given. An NQR line leaves out the hyperfine field of that order, which would split it.", "The remaining notes are on the crystal's structure and ground state.", "r²SCAN puts the magnetic metals Cr, Fe and Co too low in energy beside many of their compounds, so one that has been made can seem unstable, most of all where that element is among its competing phases.", "r²SCAN can give a metal moments that are too large, or that the real one lacks, and can choose the wrong order."], "structure": {"cell": {"a": 6.693}, "sites": [["Nb", "4a", 0, 0, 0], ["Co", "16e", 0.6251, 0.6251, 0.6251], ["Ga", "4c", 0.25, 0.25, 0.25]], "relaxed_in": "r²SCAN", "starting_structure": "a calculated one from the Alexandria database"}, "values": {"sites": {"Nb": {"Vzz_1e21_V_per_m2": 0.0}, "Co": {"Vzz_1e21_V_per_m2": -5.53, "asymmetry": 0.0, "Vzz_axis": "along ⟨111⟩", "isotope": "59Co", "quadrupole_coupling_size_MHz": 56.1, "highest_NQR_line_MHz": 12.0}, "Ga": {"Vzz_1e21_V_per_m2": 0.0}}}, "ground_state": {"method": "r²SCAN", "program": "dft", "energy_above_hull_meV_per_atom": 166, "magnetic_order": "ferromagnetic"}, "notes_on_the_results": {"notes": ["Among the atoms of Co, Vzz lies along 4 different directions.", "By Löwdin's projections, Co's d orbitals hold 7.77 electrons, and dxy + dx²−y² − (dxz + dyz)/2 − dz² is +0.02, with z along the axis of Vzz. These counts move charge from anions to cations, so they compare only between sites with like neighbours, and to about 0.03 electron. A positive imbalance makes Vzz more positive, but uneven p orbitals, which aren't counted, often outweigh it."]}, "run_times": {"this_property": ["r²SCAN single point with electric field gradients, 2 runs (6 atoms, spin-polarised): 1.9 min (14×14×14 k-mesh) and 3.2 min (17×17×17 k-mesh) on 4 vCPUs (Intel Xeon).", "r²SCAN single point (6 atoms, 12×12×12 k-mesh, spin-polarised): 92 s on 4 vCPUs (Intel Xeon).", "Together these used 27 vCPU-minutes."]}}